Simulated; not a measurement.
{"formula": "K2GdF6", "space_group": "P-62m", "property": "Bader charges", "method": {"name": "r²SCAN, with Bader's analysis of the density", "program": "our DFT code", "known_error": "In our tests on over 100 crystals, our DFT code's and VASP's mean charges of an element differed by 0.01 e in the median, and by about 0.3 e at most, in perchlorates, where our DFT code's match a calculation with all the electrons."}, "notes": ["Sites are numbered by element in the order of the structure's list, and are given only where an element's atoms differ by 0.05 e or more.", "A range is over the atoms of one site, which the magnetic order or its distortion makes unlike.", "A Bader charge is not an oxidation state: in a salt it's usually smaller, and in an alloy it also counts how the atoms share the space.", "Our own script averages the atoms' charges, and gives any maximum of the density on a bond between two like atoms of a non-metal or metalloid to those atoms.", "The remaining notes are on the crystal's structure and ground state.", "r²SCAN can choose the wrong magnetic order, or give one to a crystal that really has none."], "caution": "The crystal's structure or ground state is in some doubt; see the notes after the results.", "values": {"mean_charges_e": {"K": 0.9, "Gd": 2.36, "F": -0.69}, "charges_of_unlike_sites_e": {"F1": {"from": -0.77, "to": -0.67}, "F2": -0.67}, "mean_basin_volumes_Å3": {"K": 18.2, "Gd": 13.3, "F": 14.6}}, "structure": {"cell": {"a": 6.609, "c": 3.626}, "sites": [["K", "2c", "1/3", "2/3", 0], ["Gd", "1b", 0, 0, 0.5], ["F", "3f", 0.2299, 0, 0], ["F", "3g", 0.6515, 0, 0.5]], "relaxed_in": "r²SCAN", "starting_structure": "a calculated one from the Alexandria database"}, "ground_state": {"method": "r²SCAN", "program": "our DFT code", "energy_above_hull_meV_per_atom": 57, "magnetic_order": "antiferromagnetic", "kind_of_order_is_decided_in_this_method": false}, "notes_on_the_results": {"notes": ["The remaining notes are on the crystal's structure and ground state.", "Learned potentials relaxed some other structures of this formula and put them higher, and DFT didn't calculate them, so one may still be lower.", "The magnetic order is undecided, since the lowest states are too close to rank with confidence.", "In its magnetic order, a distortion shifts atoms by up to 0.07 Å, which is averaged out in the structure that is given.", "In r²SCAN, a gap as narrow as this crystal's is often half the real one, or less."]}, "run_times": {"this_property": ["Our DFT code, r²SCAN single point with Bader charges (36 atoms, 256 k-points, spin-polarised): 24 min on 16 vCPUs (Intel Xeon)."]}}